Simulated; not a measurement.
{"series": "Water molecules in amorphous In–Ga–Zn oxides with In:Zn = 2:1", "what_changes": "Ga's share of the cations, and the rate of cooling where the members' names differ in it", "about": "These values are gathered from the members' own records, and the series may have further members that aren't given here. A pair of members is compared in the methods that have both. The methods disagree on it if two put it in opposite orders, each by more than any stated margin, and it's otherwise too close to tell if one is within that margin. Signs are counted likewise. A percentage is null where the mean size is within the margin. Agreement between methods doesn't show that they're right.", "quantities": [{"quantity": "the mean over sites of the formation energy at charge 0, as two hydroxyls, in eV", "methods_and_checks": ["Plane-wave PAW DFT in our DFT code, in periodic amorphous cells of about 72 metal atoms that a learned potential quenched and r²SCAN relaxed. r²SCAN found the structures, and the hybrids are single points there. DD-PBE0 has 1/ε∞ of exact exchange, and HISS is a double range-separated hybrid. Each site is an O that was chosen beside its cell's widest void. \"HSE06, relaxed\" is no single point, but has each structure converged again in HSE06. At each charge DFT relaxed starting structures about the site. Where a first round of those gave a form of the wanted sort, with an even number of electrons, a learned potential proposed more. The lowest form of that sort was taken, which needn't be the lowest in the cell. Where hops were searched, it then settled, step by step, into any lower minimum that it reaches with its charge kept, either over less than 0.2 eV or, if that minimum is no hop away, by a way no higher than its lowest hop. The film wasn't annealed about it. Only the neutral molecule was searched, whole or split into two hydroxyls. For those, each H in turn was also tried on every O within 6 Å of the chosen one, so they needn't be neighbours. The first starts lay within about 3.5 Å of the chosen O, and were followed wherever they relaxed to. No dispersion correction was added, which would lower a molecule's energy in the film. Its turning and rattling are treated as harmonic vibrations, which is crude in a wide void. A formation energy counts from the free molecule at rest. A site that has no such form, as one that traps nothing, has no value. Two sites that lead to one form count once. The methods share their sites, so they can agree on a difference that is only the sites' scatter. At 30 sites of ten such defects in three compositions, r²SCAN's search was repeated with up to twice the starts and other random shakes. Of their 55 forms, 51 kept their energy within 0.05 eV. The other four differed by 0.3 to 0.5 eV (20 to 35% of r²SCAN's mean gap), two each way, so a search can miss a lower form. In cells four times as large, relaxed again in r²SCAN at the lower cutoff and with no new search, 55 formation energies moved by 0.13 eV, and 39 levels by 0.12 (root mean squares; both about 9% of that gap). Those of charged added O, of two holes and of two trapped electrons moved by up to 0.5. At the same structures, 16 r²SCAN levels differed in VASP by 0.04 eV, and 47 formation energies by 0.08 (root mean squares; 3 and 6% of that gap). No energy or level of this defect in an amorphous film was compared with a measurement, so those and their trends with composition are unchecked. In crystals, the enthalpies of making Zn(OH)₂, GaOOH and In(OH)₃ from their metals' oxides and water vapour were compared with measured ones, at 298 K and with r²SCAN's harmonic modes. HSE06's were 20% off (0.14 eV for each H₂O; a root mean square), within our bar of 0.2 eV, DD-PBE0's 19%, HISS's 18% and r²SCAN's 6%. HSE06's changes between metals were off by 97% of the measured changes (0.2 eV), which misses our bar of 50%, mostly as it binds GaOOH's water too weakly. The other hybrids' were about as far off, and r²SCAN's by 25%."], "members": [{"member": "In:Ga:Zn = 2:0:1, cooled at 30 K/ps", "note": "Over 8 of 8 sites, with a standard error of about 0.19.", "r²SCAN": -1.42, "HSE06": -1.15, "DD-PBE0": -1.16, "HISS": -1.38, "HSE06, relaxed": -1.13}, {"member": "In:Ga:Zn = 2:1:1, cooled at 10 K/ps", "note": "Over 8 of 8 sites, with a standard error of about 0.10.", "r²SCAN": -1.2, "HSE06": -0.9, "DD-PBE0": -0.94, "HISS": -1.08}, {"member": "In:Ga:Zn = 2:3:1, cooled at 10 K/ps", "note": "Over 8 of 8 sites, with a standard error of about 0.15.", "r²SCAN": -1.11, "HSE06": -0.79, "DD-PBE0": -0.83, "HISS": -0.93, "HSE06, relaxed": -0.79}], "agreement": {"margin": 0.26, "all methods": {"on_each_member's_sign": {"agree": 3, "disagree": 0}, "on_each_pair's_order": {"agree": 1, "disagree": 0, "too_close_to_tell": 2}}, "HSE06 against r²SCAN": {"on_each_member's_sign": {"agree": 3, "disagree": 0}, "on_each_pair's_order": {"agree": 1, "disagree": 0, "too_close_to_tell": 2}, "mean_difference": 0.297, "mean_absolute_difference_as_percent_of_the_mean_size": 23.9, "mean_absolute_difference_in_changes_between_members_as_percent_of_their_mean_size": null}, "DD-PBE0 against r²SCAN": {"on_each_member's_sign": {"agree": 3, "disagree": 0}, "on_each_pair's_order": {"agree": 1, "disagree": 0, "too_close_to_tell": 2}, "mean_difference": 0.267, "mean_absolute_difference_as_percent_of_the_mean_size": 21.4, "mean_absolute_difference_in_changes_between_members_as_percent_of_their_mean_size": null}, "HISS against r²SCAN": {"on_each_member's_sign": {"agree": 3, "disagree": 0}, "on_each_pair's_order": {"agree": 1, "disagree": 0, "too_close_to_tell": 2}, "mean_difference": 0.113, "mean_absolute_difference_as_percent_of_the_mean_size": 9.1, "mean_absolute_difference_in_changes_between_members_as_percent_of_their_mean_size": null}, "HSE06, relaxed against r²SCAN": {"on_each_member's_sign": {"agree": 2, "disagree": 0}, "on_each_pair's_order": {"agree": 1, "disagree": 0}, "mean_difference": 0.305, "mean_absolute_difference_as_percent_of_the_mean_size": 24.1, "mean_absolute_difference_in_changes_between_members_as_percent_of_their_mean_size": 9.7}}}, {"quantity": "the mean over sites of the formation energy at charge 0, as a whole molecule, in eV", "methods_and_checks": ["Plane-wave PAW DFT in our DFT code, in periodic amorphous cells of about 72 metal atoms that a learned potential quenched and r²SCAN relaxed. r²SCAN found the structures, and the hybrids are single points there. DD-PBE0 has 1/ε∞ of exact exchange, and HISS is a double range-separated hybrid. Each site is an O that was chosen beside its cell's widest void. \"HSE06, relaxed\" is no single point, but has each structure converged again in HSE06. At each charge DFT relaxed starting structures about the site. Where a first round of those gave a form of the wanted sort, with an even number of electrons, a learned potential proposed more. The lowest form of that sort was taken, which needn't be the lowest in the cell. Where hops were searched, it then settled, step by step, into any lower minimum that it reaches with its charge kept, either over less than 0.2 eV or, if that minimum is no hop away, by a way no higher than its lowest hop. The film wasn't annealed about it. Only the neutral molecule was searched, whole or split into two hydroxyls. For those, each H in turn was also tried on every O within 6 Å of the chosen one, so they needn't be neighbours. The first starts lay within about 3.5 Å of the chosen O, and were followed wherever they relaxed to. No dispersion correction was added, which would lower a molecule's energy in the film. Its turning and rattling are treated as harmonic vibrations, which is crude in a wide void. A formation energy counts from the free molecule at rest. A site that has no such form, as one that traps nothing, has no value. Two sites that lead to one form count once. The methods share their sites, so they can agree on a difference that is only the sites' scatter. At 30 sites of ten such defects in three compositions, r²SCAN's search was repeated with up to twice the starts and other random shakes. Of their 55 forms, 51 kept their energy within 0.05 eV. The other four differed by 0.3 to 0.5 eV (20 to 35% of r²SCAN's mean gap), two each way, so a search can miss a lower form. In cells four times as large, relaxed again in r²SCAN at the lower cutoff and with no new search, 55 formation energies moved by 0.13 eV, and 39 levels by 0.12 (root mean squares; both about 9% of that gap). Those of charged added O, of two holes and of two trapped electrons moved by up to 0.5. At the same structures, 16 r²SCAN levels differed in VASP by 0.04 eV, and 47 formation energies by 0.08 (root mean squares; 3 and 6% of that gap). No energy or level of this defect in an amorphous film was compared with a measurement, so those and their trends with composition are unchecked. In crystals, the enthalpies of making Zn(OH)₂, GaOOH and In(OH)₃ from their metals' oxides and water vapour were compared with measured ones, at 298 K and with r²SCAN's harmonic modes. HSE06's were 20% off (0.14 eV for each H₂O; a root mean square), within our bar of 0.2 eV, DD-PBE0's 19%, HISS's 18% and r²SCAN's 6%. HSE06's changes between metals were off by 97% of the measured changes (0.2 eV), which misses our bar of 50%, mostly as it binds GaOOH's water too weakly. The other hybrids' were about as far off, and r²SCAN's by 25%."], "members": [{"member": "In:Ga:Zn = 2:0:1, cooled at 30 K/ps", "note": "Over 8 of 8 sites, with a standard error of about 0.11.", "r²SCAN": -0.81, "HSE06": -0.51, "DD-PBE0": -0.53, "HISS": -0.66, "HSE06, relaxed": -0.5}, {"member": "In:Ga:Zn = 2:1:1, cooled at 10 K/ps", "note": "Over 8 of 8 sites, with a standard error of about 0.15.", "r²SCAN": -0.68, "HSE06": -0.38, "DD-PBE0": -0.4, "HISS": -0.48, "HSE06, relaxed": -0.37}, {"member": "In:Ga:Zn = 2:3:1, cooled at 10 K/ps", "note": "Over 8 of 8 sites, with a standard error of about 0.07.", "r²SCAN": -0.54, "HSE06": -0.21, "DD-PBE0": -0.23, "HISS": -0.28}], "agreement": {"margin": 0.22, "all methods": {"on_each_member's_sign": {"agree": 2, "disagree": 0, "too_close_to_tell": 1}, "on_each_pair's_order": {"agree": 1, "disagree": 0, "too_close_to_tell": 2}}, "HSE06 against r²SCAN": {"on_each_member's_sign": {"agree": 2, "disagree": 0, "too_close_to_tell": 1}, "on_each_pair's_order": {"agree": 1, "disagree": 0, "too_close_to_tell": 2}, "mean_difference": 0.31, "mean_absolute_difference_as_percent_of_the_mean_size": 45.8, "mean_absolute_difference_in_changes_between_members_as_percent_of_their_mean_size": null}, "DD-PBE0 against r²SCAN": {"on_each_member's_sign": {"agree": 3, "disagree": 0}, "on_each_pair's_order": {"agree": 1, "disagree": 0, "too_close_to_tell": 2}, "mean_difference": 0.29, "mean_absolute_difference_as_percent_of_the_mean_size": 42.9, "mean_absolute_difference_in_changes_between_members_as_percent_of_their_mean_size": null}, "HISS against r²SCAN": {"on_each_member's_sign": {"agree": 3, "disagree": 0}, "on_each_pair's_order": {"agree": 1, "disagree": 0, "too_close_to_tell": 2}, "mean_difference": 0.203, "mean_absolute_difference_as_percent_of_the_mean_size": 30.0, "mean_absolute_difference_in_changes_between_members_as_percent_of_their_mean_size": null}, "HSE06, relaxed against r²SCAN": {"on_each_member's_sign": {"agree": 2, "disagree": 0}, "on_each_pair's_order": {"agree": 0, "disagree": 0, "too_close_to_tell": 1}, "mean_difference": 0.31, "mean_absolute_difference_as_percent_of_the_mean_size": 41.6, "mean_absolute_difference_in_changes_between_members_as_percent_of_their_mean_size": null}}}, {"quantity": "the mean over sites of the energy of the lowest two hydroxyls over the lowest whole molecule's, in eV", "methods_and_checks": ["Plane-wave PAW DFT in our DFT code, in periodic amorphous cells of about 72 metal atoms that a learned potential quenched and r²SCAN relaxed. r²SCAN found the structures, and the hybrids are single points there. DD-PBE0 has 1/ε∞ of exact exchange, and HISS is a double range-separated hybrid. Each site is an O that was chosen beside its cell's widest void. \"HSE06, relaxed\" is no single point, but has each structure converged again in HSE06. At each charge DFT relaxed starting structures about the site. Where a first round of those gave a form of the wanted sort, with an even number of electrons, a learned potential proposed more. The lowest form of that sort was taken, which needn't be the lowest in the cell. Where hops were searched, it then settled, step by step, into any lower minimum that it reaches with its charge kept, either over less than 0.2 eV or, if that minimum is no hop away, by a way no higher than its lowest hop. The film wasn't annealed about it. Only the neutral molecule was searched, whole or split into two hydroxyls. For those, each H in turn was also tried on every O within 6 Å of the chosen one, so they needn't be neighbours. The first starts lay within about 3.5 Å of the chosen O, and were followed wherever they relaxed to. No dispersion correction was added, which would lower a molecule's energy in the film. Its turning and rattling are treated as harmonic vibrations, which is crude in a wide void. A formation energy counts from the free molecule at rest. A site that has no such form, as one that traps nothing, has no value. Two sites that lead to one form count once. The methods share their sites, so they can agree on a difference that is only the sites' scatter. At 30 sites of ten such defects in three compositions, r²SCAN's search was repeated with up to twice the starts and other random shakes. Of their 55 forms, 51 kept their energy within 0.05 eV. The other four differed by 0.3 to 0.5 eV (20 to 35% of r²SCAN's mean gap), two each way, so a search can miss a lower form. In cells four times as large, relaxed again in r²SCAN at the lower cutoff and with no new search, 55 formation energies moved by 0.13 eV, and 39 levels by 0.12 (root mean squares; both about 9% of that gap). Those of charged added O, of two holes and of two trapped electrons moved by up to 0.5. At the same structures, 16 r²SCAN levels differed in VASP by 0.04 eV, and 47 formation energies by 0.08 (root mean squares; 3 and 6% of that gap). No energy or level of this defect in an amorphous film was compared with a measurement, so those and their trends with composition are unchecked. In crystals, the enthalpies of making Zn(OH)₂, GaOOH and In(OH)₃ from their metals' oxides and water vapour were compared with measured ones, at 298 K and with r²SCAN's harmonic modes. HSE06's were 20% off (0.14 eV for each H₂O; a root mean square), within our bar of 0.2 eV, DD-PBE0's 19%, HISS's 18% and r²SCAN's 6%. HSE06's changes between metals were off by 97% of the measured changes (0.2 eV), which misses our bar of 50%, mostly as it binds GaOOH's water too weakly. The other hybrids' were about as far off, and r²SCAN's by 25%."], "members": [{"member": "In:Ga:Zn = 2:0:1, cooled at 30 K/ps", "note": "Over 8 of 8 sites, with a standard error of about 0.14.", "r²SCAN": -0.61, "HSE06": -0.63, "DD-PBE0": -0.64, "HISS": -0.72, "HSE06, relaxed": -0.63}, {"member": "In:Ga:Zn = 2:1:1, cooled at 10 K/ps", "note": "Over 8 of 8 sites, with a standard error of about 0.11.", "r²SCAN": -0.52, "HSE06": -0.53, "DD-PBE0": -0.54, "HISS": -0.6}, {"member": "In:Ga:Zn = 2:3:1, cooled at 10 K/ps", "note": "Over 8 of 8 sites, with a standard error of about 0.12.", "r²SCAN": -0.57, "HSE06": -0.59, "DD-PBE0": -0.6, "HISS": -0.65}], "agreement": {"margin": 0.2, "all methods": {"on_each_member's_sign": {"agree": 3, "disagree": 0}, "on_each_pair's_order": {"agree": 0, "disagree": 0, "too_close_to_tell": 3}}, "HSE06 against r²SCAN": {"on_each_member's_sign": {"agree": 3, "disagree": 0}, "on_each_pair's_order": {"agree": 0, "disagree": 0, "too_close_to_tell": 3}, "mean_difference": -0.0167, "mean_absolute_difference_as_percent_of_the_mean_size": 2.9, "mean_absolute_difference_in_changes_between_members_as_percent_of_their_mean_size": null}, "DD-PBE0 against r²SCAN": {"on_each_member's_sign": {"agree": 3, "disagree": 0}, "on_each_pair's_order": {"agree": 0, "disagree": 0, "too_close_to_tell": 3}, "mean_difference": -0.0267, "mean_absolute_difference_as_percent_of_the_mean_size": 4.7, "mean_absolute_difference_in_changes_between_members_as_percent_of_their_mean_size": null}, "HISS against r²SCAN": {"on_each_member's_sign": {"agree": 3, "disagree": 0}, "on_each_pair's_order": {"agree": 0, "disagree": 0, "too_close_to_tell": 3}, "mean_difference": -0.09, "mean_absolute_difference_as_percent_of_the_mean_size": 15.9, "mean_absolute_difference_in_changes_between_members_as_percent_of_their_mean_size": null}}}]}